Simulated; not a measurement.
{"formula": "TlYGeS4", "space_group": "P2_1/m", "property": "refractive index and optical absorption", "method": {"name": "r²SCAN+rVV10 by independent particles, moved to HSE06's gap, without excitons, local fields, phonons or spin–orbit coupling", "program": "dft", "known_error": "In our tests on 54 crystals with direct gaps over 1.2 eV, it missed the refractive index measured below the gap by 3% on average, while Abbe numbers were about a quarter too high, and absorption near the edge was often only half the measured."}, "notes": ["If p, d or f levels of Tl form a band edge, spin–orbit coupling mixes them, which can brighten a weak or forbidden transition, though not one that parity forbids, and can shrink the spread between polarisations.", "The onsets share the error of HSE06's gap. In our tests on 150 semiconductors to which it gave 1 to 4 eV, HSE06 missed the measured gap by 0.3 eV on average, and was up to about 1 eV too narrow in ionic ones.", "Coordinates of k are in the reciprocal axes of the conventional cell.", "The remaining notes are on the crystal's structure and ground state.", "The gap in r²SCAN+rVV10 is typically 20 to 30% too narrow, by our tests."], "caution": "Some of these results are doubtful; see the notes after them.", "values": {"refractive_index_at_long_wavelengths": 2.46, "electronic_permittivity": 6.04, "refractive_index_at_589_nm": 2.59, "refractive_index_at_589_nm_by_polarisation": {"along b": 2.55, "at 34° from a": 2.56, "at 16° from c": 2.66}, "birefringence_at_long_wavelengths": 0.098, "birefringence_at_589_nm": 0.108, "abbe_number": 14, "onset_of_direct_absorption_at_1_per_μm_eV": 3.3, "onset_above_band_gap_eV": 0.44, "onset_of_direct_absorption_at_10_per_μm_eV": 3.93, "direct_absorption_at_589_nm_per_μm": 0, "efficiency_of_an_ideal_solar_cell_0.5_μm_thick_by_direct_absorption_percent": 2.9}, "structure": {"cell": {"a": 6.428, "b": 6.575, "c": 8.563, "beta": 108.09}, "sites": [["Tl", "2e", 0.2451, 0.25, 0.4361], ["Y", "2e", 0.2696, 0.25, 0.945], ["Ge", "2e", 0.7217, 0.25, 0.8211], ["S", "2e", 0.921, 0.25, 0.6562], ["S", "2e", 0.9329, 0.25, 0.0797], ["S", "4f", 0.4909, 0.5081, 0.7865]], "relaxed_in": "r²SCAN+rVV10", "starting_structure": "a calculated one from the Alexandria database"}, "ground_state": {"method": "r²SCAN+rVV10", "program": "dft", "energy_above_hull_meV_per_atom": 1, "magnetic_order": "none"}, "notes_on_the_results": {"notes": ["Every transition is moved up by 0.58 eV, which makes the least direct gap 2.90 eV, as in HSE06. The band gap in HSE06 is 2.87 eV, and without phonons nothing is absorbed between the two.", "The transition across r²SCAN+rVV10's least direct gap, at a point near k = (0.12, 0, −0.18), is weak: its Kane energy 2|p|²/m is 0.03 eV, as a mean over polarisations. The first transition at that point whose mean Kane energy is 1 eV or more lies 1.57 eV higher.", "Direct absorption that is under 1 per μm, but can still matter in a thick piece, begins at the least direct gap of 2.90 eV.", "Some polarisation reaches 1 per μm at 3.11 eV, and at 3.52 eV all of them do, a spread of 0.41 eV. The first polarisation lies at 54° from c and the last at 36° from c, 90° apart.", "Up to 10 eV, the mean ε₂, smoothed by 0.1 eV, has a peak of 12 at 5.5 eV.", "Sunlight (AM1.5G) offers 2.6 mA/cm² above the band gap of 2.87 eV, of which a film 500 nm thick on a mirror, with no reflection at its front, absorbs 1.3. With only the radiative loss of a perfect absorber with that gap, a film's efficiency would be 2.9%.", "Spin–orbit coupling, which is left out, narrows the least direct gap by 0.07 eV, and may move the onsets by as much."]}, "run_times": {"this_property": ["HSE06 single point with band energies (14 atoms, 30 k-points, bands at 6 k-points): 9 s on 16 vCPUs (AMD EPYC).", "r²SCAN+rVV10 single point with independent-particle optics (14 atoms, 60 k-points, 136 bands, k·p interpolation between the k-points): 2.0 min on 4 vCPUs (Intel Xeon).", "r²SCAN+rVV10 single point with independent-particle optics (14 atoms, 60 k-points, 1 k-point for the optics, 35 empty bands): 56 s on 4 vCPUs (Intel Xeon).", "Together these used 14 vCPU-minutes."]}}